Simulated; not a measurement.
{"conductor": "Ir (fcc)", "grain_boundary": "asymmetric 52.2° boundary (3 -4 0)/(2 -11 10) (Σ75)", "guest": "C", "series": ["C at the asymmetric 52.2° boundary (3 -4 0)/(2 -11 10) (Σ75) of Ir (fcc)", "5.41 guests per nm² at the asymmetric 52.2° boundary (3 -4 0)/(2 -11 10) (Σ75) of Ir (fcc)"], "method_of_the_energies": "Plane-wave PAW DFT in our DFT code, at 0 K, without vibrations or spin–orbit coupling. The periodic cell has 251 atoms, and two boundaries about 16 Å apart, which an inversion makes alike. r²SCAN relaxed its atoms (to 0.015 eV/Å, on a coarser mesh, and without the program's test for saddles) and its third vector. The energies are single points on a mesh of 18 k-points in the whole zone, in a single layer along the normal, with a Gaussian smearing of 0.15 eV extrapolated to none, and with the search for lower electronic states on. Those in PBEsol and RPBE are on r²SCAN's structures, scaled evenly to each method's own bulk volume. The plane waves fade out smoothly around 570 eV in r²SCAN, 510 eV in PBEsol and 510 eV in RPBE. The segregation energy is the mean cost of moving a guest to the boundary from the perfect crystal, so a negative one favours the boundary. In the perfect crystal the guest has the lowest of 3 forms that r²SCAN relaxed, in holes that a learned potential proposed or in an atom's place. That cell is fixed, and has 144 sites and 70 k-points. Any of the host's atoms that are gained or lost count at the bulk's energy. The clean boundary has the same cutoffs and k-points.", "method_of_the_resistance": "Landauer transmission at zero bias between two semi-infinite perfect crystals, from plane-wave PAW DFT in our DFT code, in r²SCAN, PBEsol, LAK (the meta-GGA of Lebeda, Aschebrock and Kümmel) and PBEsol+SOC (with spin–orbit coupling), all on one structure. The junction's potential comes from a slab of 360 atoms, with about 15 Å or more of each crystal, k-points that span 38 Å or more, a Gaussian smearing of 0.1 eV and no search for lower electronic states. Each crystal's potential comes from a bulk run of its own. The plane waves fade out smoothly around 570 eV in r²SCAN, 510 eV in PBEsol, 570 eV in LAK and 510 eV in PBEsol+SOC. The conductance per area, G, is averaged over the electrons' energies at 300 K, with the atoms at rest, and is summed over 42 inequivalent k-points in r²SCAN, on a fixed mesh of 10×8. With G₁ and G₂ the perfect crystals' ballistic conductances, the specific resistance is 1/G − (1/G₁ + 1/G₂)/2, a formula that takes the arriving electrons' directions to be randomised. 1 fΩ m² is 10⁻¹⁵ Ω m². The junction is one boundary of the periodic cell, cut midway to the next on each side, and not relaxed again. The program's second, refined self-consistent run was left out.", "structure_found_by": "The clean boundary is the lowest that r²SCAN relaxed after a search on learned potentials. Each of its repeats was given 6 guests. 2 independent searches, and one more from their best, made 3,690 trials on the learned NEP89 and PET-MAD-XS, many with annealing, that varied the guests' places and the host's atoms. The learned PET-MAD ranked the best, and another learned potential annealed the lowest again. r²SCAN relaxed 11 candidates, and this is the lowest that ended soundly, as the relaxation's mesh ranked them. No larger repeat was tried, and the search kept the boundary to a layer about 10 Å thick. The host could rebuild, so the added resistance includes any change of the host's own form, and the segregation energy any gain that the clean boundary's search had missed.", "tests": "For three lone O and C atoms at such boundaries in Ru and Cu, finer meshes at the boundary changed the segregation energy by at most 0.025 eV (2.5%). A finer sum over k-points, with 15 Å of each crystal in place of 11, changed the added resistance by at most 3% of itself. Thicker grains weren't tested with a guest. Without one, grains about 1.7 times as thick changed the resistance by 7% in MoSi2, by 4% in Cu and by under 2% in seven other conductors. On 15 ordered grain boundaries in 11 conductors, 25 Å of each crystal in the slab changed the resistance by at most 0.5%. As a second code, SIESTA with TBtrans repeated 21 of our smaller general boundaries and faults in PBEsol, on the same structures and by the same formula. Of those, 9 had guests, and all were drawn at random. Our DFT code's whole resistance differed from SIESTA's by a median 0.9%, and by at most 19%.", "lab_check": "We found no usable measurement of what a known amount of an impurity adds to a boundary's resistance. On elemental metals' clean boundaries this method missed its lab check, as in earlier studies, since real polycrystals resisted up to several times as much. These energies haven't been compared with measurements.", "geometry": {"chosen": "At random, from the boundaries with unlike planes on the two sides that fit a small periodic cell, are turned by over 15° and lie over 10° from a symmetric one, leaving out those near Σ3 to Σ11. It stands for a general boundary, but isn't a draw from a real film's.", "lower grain": {"plane": "(3 -4 0)", "along_x": "[4 3 1]"}, "upper grain": {"plane": "(2 -11 10)", "along_x": "[5 0 -1]"}, "disorientation_deg": 52.2, "that_smallest_equivalent_rotation's_axis_from_the_boundary's_normal_deg": 90, "sigma": 75, "largest_strain_of_either_grain_in_the_plane_percent": 0.0, "r²SCAN_lattice_constants_A": [3.845, 3.845, 3.845]}, "doubts": ["Some of these results are doubtful; see the notes after them."], "guests_per_nm2": 5.41, "segregation_energy_eV": {"r²SCAN": -1.81, "PBEsol": -1.69, "RPBE": -1.58}, "resistance": {"r²SCAN": {"specific_resistance_fOhm_m2": 0.708, "conductance_per_fOhm_m2": 0.8317, "perfect_crystal's_ballistic_conductance_per_fOhm_m2": {"lower grain": 2.04, "upper grain": 2.01}, "percent_of_channels_reflected": {"lower grain": 59.2, "upper grain": 58.6}, "percent_that_must_reflect_for_want_of_a_channel_at_the_same_wavevector_of_this_cell": {"lower grain": 4.0, "upper grain": 3.0}, "change_in_the_resistance_on_every_other_k_point_percent": 0.1}, "PBEsol": {"specific_resistance_fOhm_m2": 0.692, "conductance_per_fOhm_m2": 0.8463, "perfect_crystal's_ballistic_conductance_per_fOhm_m2": {"lower grain": 2.06, "upper grain": 2.03}, "percent_of_channels_reflected": {"lower grain": 58.9, "upper grain": 58.3}, "percent_that_must_reflect_for_want_of_a_channel_at_the_same_wavevector_of_this_cell": {"lower grain": 4.0, "upper grain": 3.0}, "change_in_the_resistance_on_every_other_k_point_percent": 0.1}, "LAK": {"specific_resistance_fOhm_m2": 0.741, "conductance_per_fOhm_m2": 0.8041, "perfect_crystal's_ballistic_conductance_per_fOhm_m2": {"lower grain": 2.01, "upper grain": 1.97}, "percent_of_channels_reflected": {"lower grain": 59.9, "upper grain": 59.3}, "percent_that_must_reflect_for_want_of_a_channel_at_the_same_wavevector_of_this_cell": {"lower grain": 4.0, "upper grain": 3.0}, "change_in_the_resistance_on_every_other_k_point_percent": 0.0}, "PBEsol+SOC": {"specific_resistance_fOhm_m2": 0.729, "conductance_per_fOhm_m2": 0.8028, "perfect_crystal's_ballistic_conductance_per_fOhm_m2": {"lower grain": 1.95, "upper grain": 1.92}, "percent_of_channels_reflected": {"lower grain": 58.8, "upper grain": 58.2}, "percent_that_must_reflect_for_want_of_a_channel_at_the_same_wavevector_of_this_cell": {"lower grain": 4.0, "upper grain": 3.0}, "change_in_the_resistance_on_every_other_k_point_percent": 0.0}}, "its_range_across_methods_as_percent_of_their_mean": 6.8, "resistivity_that_one_such_boundary_across_a_line_every_10_nm_would_add_uOhm_cm": {"r²SCAN": 7.08, "PBEsol": 6.92, "LAK": 7.41, "PBEsol+SOC": 7.29}, "the_clean_boundary": {"r²SCAN_energy_J_m2": 1.83, "specific_resistance_fOhm_m2": {"r²SCAN": 0.587, "PBEsol": 0.573, "LAK": 0.616, "PBEsol+SOC": 0.612}}, "added_resistance": {"fOhm_m2": {"r²SCAN": 0.122, "PBEsol": 0.12, "LAK": 0.125, "PBEsol+SOC": 0.117}, "as_percent_of_the_clean": {"r²SCAN": 20.7, "PBEsol": 20.9, "LAK": 20.3, "PBEsol+SOC": 19.1}, "agreement": "Every method has the resistance rise.", "fOhm_m2_on_every_other_k_point": {"r²SCAN": 0.122, "PBEsol": 0.12, "LAK": 0.124, "PBEsol+SOC": 0.118}}, "the_boundary": {"about": "In r²SCAN, against the perfect crystal with as many atoms. An atom is disturbed if its dozen or so nearest neighbours lie, as a root mean square, over 0.27 Å from their places on either side. Those counts, the distances and the holes are of the host's atoms alone. A guest's neighbours reach to 1.25 times its shortest bond to another element, allowing for the atoms' sizes.", "guests": [{"height_over_the_boundary's_plane_A": -0.3, "neighbours_A": [["Ir", 1.93], ["Ir", 1.95], ["Ir", 2.01], ["Ir", 2.02]], "Voronoi_volume_A3": 11.3, "Bader_charge_e": -0.47}, {"height_over_the_boundary's_plane_A": -0.1, "neighbours_A": [["Ir", 1.98], ["Ir", 1.99], ["Ir", 2.0], ["Ir", 2.1], ["Ir", 2.34]], "Voronoi_volume_A3": 10.9, "Bader_charge_e": -0.54}, {"height_over_the_boundary's_plane_A": -0.5, "neighbours_A": [["Ir", 1.99], ["Ir", 2.01], ["Ir", 2.03], ["Ir", 2.08], ["Ir", 2.14]], "Voronoi_volume_A3": 10.4, "Bader_charge_e": -0.58}, {"height_over_the_boundary's_plane_A": 0.2, "neighbours_A": [["Ir", 2.0], ["Ir", 2.01], ["Ir", 2.04], ["Ir", 2.09], ["Ir", 2.14]], "Voronoi_volume_A3": 11.0, "Bader_charge_e": -0.59}, {"height_over_the_boundary's_plane_A": 1.2, "neighbours_A": [["Ir", 1.99], ["Ir", 1.99], ["Ir", 2.0], ["Ir", 2.02]], "Voronoi_volume_A3": 11.3, "Bader_charge_e": -0.46}, {"height_over_the_boundary's_plane_A": 0.7, "neighbours_A": [["Ir", 1.95], ["Ir", 1.96], ["Ir", 1.97], ["Ir", 2.01]], "Voronoi_volume_A3": 11.4, "Bader_charge_e": -0.47}], "the_guest_in_the_bulk": {"sort": "an added atom", "neighbours_A": [["Ir", 2.03], ["Ir", 2.03], ["Ir", 2.03], ["Ir", 2.03], ["Ir", 2.03], ["Ir", 2.03]], "Voronoi_volume_A3": 8.4, "Bader_charge_e": -0.67}, "with_the_guests": {"repeat's_area_A2": 110.9, "excess_volume_A3_per_A2": 0.71, "disturbed_atoms_per_nm2": 36.1, "thickness_of_their_layer_A": 7.1, "change_in_pairs_within_3.28_A_per_nm2": {"Ir–Ir": -28.9}, "shortest_distances_A": {"Ir–Ir": {"here": 2.54, "in_the_bulk": 2.72}}, "roomiest_hole's_distance_to_its_atoms_A": {"here": 2.32, "in_the_bulk": 1.92}}, "clean": {"repeat's_area_A2": 110.9, "excess_volume_A3_per_A2": 0.33, "disturbed_atoms_per_nm2": 36.1, "thickness_of_their_layer_A": 7.7, "change_in_pairs_within_3.28_A_per_nm2": {"Ir–Ir": -25.3}, "shortest_distances_A": {"Ir–Ir": {"here": 2.49, "in_the_bulk": 2.72}}, "roomiest_hole's_distance_to_its_atoms_A": {"here": 2.28, "in_the_bulk": 1.92}}}, "structure": {"repeat_in_the_plane_A": [[9.8028, 0.0, 0.0], [2.2622, 11.3109, 0.0]], "lower_crystal": {"fills_the_heights_below_A": 0.0, "vectors_A": [[0.7541, 3.7703, 0.0], [-9.0487, 3.7703, 0.0], [-2.6392, 0.5278, 0.3845]], "atoms_A": [["Ir", -6.221, 11.047, -0.192]]}, "atoms_between_A": [["Ir", 8.482, 0.266, 0.179], ["Ir", 9.987, 7.805, 0.179], ["Ir", 9.24, 4.033, 0.199], ["Ir", 7.351, 8.331, 0.561], ["Ir", 6.598, 4.564, 0.572], ["Ir", 5.834, 0.798, 0.596], ["Ir", 4.7, 8.863, 0.946], ["Ir", 3.952, 5.089, 0.961], ["Ir", 3.205, 1.319, 0.994], ["Ir", 1.322, 5.627, 1.333], ["Ir", 0.567, 1.849, 1.336], ["Ir", 2.07, 9.381, 1.351], ["Ir", 9.23, 9.919, 1.666], ["Ir", 7.731, 2.382, 1.715], ["Ir", 8.48, 6.147, 1.727], ["Ir", 5.819, 6.674, 2.092], ["Ir", 6.573, 10.456, 2.107], ["Ir", 5.088, 2.904, 2.142], ["Ir", 3.211, 7.209, 2.509], ["Ir", 3.945, 10.977, 2.511], ["Ir", 2.448, 3.423, 2.525], ["Ir", 8.84, 0.191, 2.851], ["Ir", 9.64, 3.973, 2.883], ["Ir", 10.375, 7.703, 2.89], ["Ir", 7.716, 8.254, 3.206], ["Ir", 6.969, 4.485, 3.258], ["Ir", 6.217, 0.715, 3.32], ["Ir", 5.091, 8.822, 3.62], ["Ir", 4.3, 4.998, 3.64], ["Ir", 3.572, 1.232, 3.692], ["Ir", 2.447, 9.305, 4.019], ["Ir", 1.721, 5.531, 4.058], ["Ir", 0.971, 1.768, 4.086], ["Ir", 9.598, 9.844, 4.304], ["Ir", 8.131, 2.304, 4.352], ["Ir", 8.853, 6.035, 4.414], ["Ir", 7.002, 10.357, 4.739], ["Ir", 5.464, 2.819, 4.774], ["Ir", 6.258, 6.583, 4.789], ["Ir", 3.618, 7.185, 5.259], ["Ir", 2.824, 3.283, 5.338], ["Ir", 4.376, 10.959, 5.354], ["Ir", 9.241, 0.075, 5.49], ["Ir", 9.979, 3.92, 5.572], ["Ir", 10.763, 7.597, 5.627], ["Ir", 8.128, 8.178, 5.849], ["Ir", 7.352, 4.343, 5.902], ["Ir", 5.621, 8.761, 6.34], ["Ir", 4.717, 4.898, 6.346], ["Ir", 6.932, 1.205, 6.347], ["C", 5.249, 6.825, 6.596], ["Ir", 1.007, 1.776, 6.749], ["Ir", 9.894, 9.854, 6.863], ["C", 2.529, 7.68, 6.881], ["C", 5.376, 10.969, 7.074], ["Ir", 9.057, 5.9, 7.179], ["Ir", 2.905, 9.54, 7.22], ["Ir", 4.676, 2.4, 7.249], ["C", 9.511, 7.939, 7.323], ["Ir", 7.341, 10.948, 7.325], ["Ir", 8.555, 3.021, 7.783], ["C", 3.451, 5.162, 7.817], ["Ir", 8.856, 0.438, 8.065], ["Ir", 2.358, 3.589, 8.174], ["Ir", 1.975, 6.399, 8.24], ["C", 7.408, 5.848, 8.296], ["Ir", 2.774, 1.026, 8.489], ["Ir", 6.253, 4.235, 8.53], ["Ir", 5.824, 7.027, 8.536], ["Ir", 5.287, 9.647, 8.701], ["Ir", 6.52, 1.516, 8.931], ["Ir", 9.136, 10.175, 9.261], ["Ir", 9.543, 7.528, 9.279], ["Ir", 9.936, 4.728, 9.4], ["Ir", 0.544, 2.069, 9.497], ["Ir", 3.085, 10.69, 9.679], ["Ir", 3.439, 8.089, 9.747], ["Ir", 3.947, 5.368, 9.758], ["Ir", 4.306, 2.644, 9.965], ["Ir", 6.917, 11.259, 10.166], ["Ir", 7.257, 8.617, 10.279], ["Ir", 7.654, 5.891, 10.304], ["Ir", 8.03, 3.177, 10.465], ["Ir", 8.409, 0.507, 10.694], ["Ir", 11.014, 9.136, 10.807], ["Ir", 1.617, 6.453, 10.911], ["Ir", 2.038, 3.773, 10.997], ["Ir", 2.395, 1.058, 11.174], ["Ir", 5.006, 9.685, 11.324], ["Ir", 5.369, 6.994, 11.376], ["Ir", 5.755, 4.334, 11.496], ["Ir", 6.127, 1.64, 11.648], ["Ir", 8.785, 10.239, 11.859], ["Ir", 9.134, 7.545, 11.931], ["Ir", 9.506, 4.866, 12.037], ["Ir", 9.905, 2.184, 12.169], ["Ir", 2.756, 10.801, 12.337], ["Ir", 3.125, 8.103, 12.445], ["Ir", 3.497, 5.426, 12.568], ["Ir", 3.878, 2.737, 12.677], ["Ir", 4.257, 0.041, 12.849], ["Ir", 6.894, 8.652, 12.971], ["Ir", 7.254, 5.979, 13.084], ["Ir", 7.645, 3.289, 13.184], ["Ir", 8.018, 0.602, 13.356], ["Ir", 10.661, 9.212, 13.49], ["Ir", 11.038, 6.522, 13.597], ["Ir", 1.619, 3.843, 13.698], ["Ir", 1.991, 1.158, 13.849], ["Ir", 4.626, 9.768, 14.01], ["Ir", 5.013, 7.075, 14.106], ["Ir", 5.392, 4.388, 14.206], ["Ir", 5.769, 1.705, 14.359], ["Ir", 8.403, 10.321, 14.526], ["Ir", 8.778, 7.629, 14.637], ["Ir", 9.155, 4.946, 14.728], ["Ir", 9.536, 2.259, 14.862], ["Ir", 2.378, 10.875, 15.014], ["Ir", 2.748, 8.181, 15.14], ["Ir", 3.125, 5.498, 15.264], ["Ir", 3.504, 2.812, 15.371], ["Ir", 3.882, 0.117, 15.518], ["Ir", 6.52, 8.735, 15.647], ["Ir", 6.9, 6.05, 15.773], ["Ir", 7.272, 3.36, 15.896], ["Ir", 7.651, 0.669, 16.028]], "upper_crystal": {"fills_the_heights_above_A": 16.092, "vectors_A": [[9.8028, 0.0, 0.0], [2.2622, 11.3109, 0.0], [0.377, -2.6895, 0.1282]], "atoms_A": [["Ir", -2.152, 0.669, 16.028]]}}, "notes_on_the_results": {"doubts": ["The host has changed its form, which the added resistance includes. With the guests taken out again, r²SCAN relaxes it to 1.02 eV a repeat above the clean form, where it has 0.628 fΩ m² against the clean form's 0.587."]}, "run_times": ["search for the boundary's low forms, on the learned potentials NEP89, PET-MAD-XS and PET-MAD, 3 runs: 3,925 to 4,139 s each on 32 vCPUs (AMD EPYC).", "anneals by molecular dynamics, and relaxations with a learned potential, and not DFT (251 atoms): 650 s on one shared H100.", "r²SCAN relaxation of a form of the boundary, in our DFT code, 11 runs (251 atoms): 17 to 39 s each on one H200.", "r²SCAN relaxation of the clean boundary, in our DFT code (239 atoms): 13 s on one H200.", "relaxations of the guest in the perfect crystal's holes, on the learned potential PET-MAD (145 atoms): 71 s on 32 vCPUs (AMD EPYC).", "r²SCAN relaxation of the guest in the perfect crystal, in our DFT code, 3 runs (144 to 145 atoms): 13 to 32 s each on one H200.", "r²SCAN single point of the perfect supercell, in our DFT code, 2 runs (144 atoms): 12 to 70 s each on one H200.", "r²SCAN single point of the guest in the perfect crystal, in our DFT code (145 atoms): 108 s on one H200.", "PBEsol relaxation of the bulk, in our DFT code (1 atoms): 6 s on 16 vCPUs (AMD EPYC).", "PBEsol single point of the guest in the perfect crystal, in our DFT code (145 atoms): 63 s on one H200.", "PBEsol single point of the perfect supercell, in our DFT code (144 atoms): 47 s on one H200.", "RPBE relaxation of the bulk, in our DFT code (1 atoms): 9 s on 16 vCPUs (AMD EPYC).", "RPBE single point of the guest in the perfect crystal, in our DFT code (145 atoms): 61 s on one H200.", "RPBE single point of the perfect supercell, in our DFT code (144 atoms): 40 s on one H200.", "r²SCAN single point of the bicrystal with its guests, in our DFT code (251 atoms): 91 s on one H200.", "r²SCAN single points of the grains' perfect crystals, in our DFT code (1 atoms): 13 s on one H200.", "PBEsol single point of the bicrystal with its guests, in our DFT code (251 atoms): 56 s on one H200.", "PBEsol single points of the grains' perfect crystals, in our DFT code (1 atoms): 9 s on one H200.", "RPBE single point of the bicrystal with its guests, in our DFT code (251 atoms): 50 s on one H200.", "RPBE single points of the grains' perfect crystals, in our DFT code (1 atoms): 13 s on one H200.", "r²SCAN single point of the bicrystal, in our DFT code (239 atoms): 85 s on one H200.", "PBEsol single point of the bicrystal, in our DFT code (239 atoms): 45 s on one H200.", "RPBE single point of the bicrystal, in our DFT code (239 atoms): 49 s on one H200.", "r²SCAN transmission in our DFT code, 3 runs (354 to 360 atoms): 340 to 408 s each on one H200.", "PBEsol transmission in our DFT code, 2 runs (354 to 360 atoms): 281 to 298 s each on one H200.", "LAK transmission in our DFT code, 2 runs (354 to 360 atoms): 348 to 429 s each on one H200.", "transmission in our DFT code, with no result as it ran out of memory, 2 runs: 138 to 177 s each on one H200.", "PBEsol+SOC transmission in our DFT code, in which at least one calculation stopped for want of memory, 2 runs: 6 to 9 s each on 32 vCPUs (Intel Xeon).", "PBEsol+SOC transmission in our DFT code, 2 runs (354 to 360 atoms): 4,566 to 4,977 s each on one H100.", "r²SCAN relaxation of the boundary with its guests taken out again, in our DFT code (239 atoms): 31 s on one H200."]}